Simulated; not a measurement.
{"formula": "YRhAg", "space_group": "P6_3/mmc", "property": "relaxed structure and formation energy", "method": {"name": "r²SCAN", "program": "dft", "known_error": "On alloys and other crystals with few anions or none in our tests, it missed measured formation enthalpies by 0.05 eV per atom and volumes by 1.5% on average. Its competing phases and elements may have used any of our builds. Put on one zero, their energies agreed within 0.13 meV per atom in nine of ten, but about one magnetic run in fifty ended in another state."}, "notes": ["A learned potential took the relaxation's first steps, and DFT finished it. No distortion of lower symmetry was looked for, except any that an order of spins or orbitals brings, so the crystal may be unstable against one.", "The hull is built from a list of measured and predicted phases of these elements, in the same method. Most of those were relaxed by a learned potential and then loosely by DFT, which in a few left the potential's cell as it was.", "In our tests the cohesive energies of 22 transition metals missed by 0.4 eV per atom on average, and a compound carries its elements' errors in proportion.", "The states at the Fermi level are averaged over about 0.1 eV.", "The formation energy is relative to hcp Y (ferromagnetic in r²SCAN, unlike the real metal; the moments lower that metal by about 40 meV per Y atom), fcc Rh and fcc Ag.", "Our list of phases has no other structure of this formula, so none was compared."], "structure": {"cell": {"a": 4.882, "c": 5.615}, "sites": [["Y", "2c", "1/3", "2/3", 0.25], ["Rh", "2d", "1/3", "2/3", 0.75], ["Ag", "2a", 0, 0, 0]], "relaxed_in": "r²SCAN", "before_relaxation": {"source": "a calculated one from the Alexandria database", "space_group": "P6_3/mmc", "cell": {"a": 4.917, "c": 5.676}, "sites": [["Y", "2c", "1/3", "2/3", 0.25], ["Rh", "2d", "1/3", "2/3", 0.75], ["Ag", "2a", 0, 0, 0]]}}, "values": {"formation_energy_eV_per_atom": -0.482, "energy_above_hull_meV_per_atom": 101, "cohesive_energy_eV_per_atom": 4.63, "band_gap_eV": 0.0, "states_at_fermi_level_per_eV_per_atom": 0.52, "unenhanced_sommerfeld_coefficient_mJ_per_K2_per_mol_of_atoms": 1.22, "density_g_per_cm3": 8.59, "volume_Å3_per_atom": 19.32, "magnetic_order": "none", "dimensions_of_bonding": 3, "is_polar": false, "nearest_neighbours_Å": {"Ag–Ag": 2.81, "Y–Rh": 2.81}, "neighbours": {"Y": "5 Rh (2 at 2.81 and 3 at 2.82 Å) and 6 Ag at 3.15 Å", "Rh": "5 Y (2 at 2.81 and 3 at 2.82 Å) and 6 Ag at 3.15 Å", "Ag": "2 Ag at 2.81 Å (180° apart), 6 Y at 3.15 Å and 6 Rh at 3.15 Å"}, "shortest_distances_of_other_pairs_Å": {"Y–Y": 3.98, "Rh–Rh": 3.98}, "lowest_mixture_of_other_formulas": [{"formula": "YRh", "space_group": "Pm-3m", "share_of_atoms": 0.667, "formation_energy_eV_per_atom": -0.874, "structure_is_from": "the Materials Project"}, {"formula": "Ag", "share_of_atoms": 0.333}], "energy_above_that_mixture_meV_per_atom": 101}, "notes_on_the_results": {"notes": ["No lower state came from starting with parallel or opposed spins."]}, "run_times": {"relaxation_and_ground_state": ["The learned potential PET-MAD, first guess at the structure, which DFT may not use (6 atoms): 10 s on 4 vCPUs (Intel Xeon).", "r²SCAN single point, 11 runs: from 4 s (6 atoms, 448 k-points, light settings) to 20 s (12 atoms, 196 k-points, spin-polarised, light settings) on 4 vCPUs, summing to 87 s.", "r²SCAN single point, 3 runs (12 atoms, spin-polarised, light settings): from 9 s to 23 s (both of those: 224 k-points) on 16 vCPUs, summing to 46 s.", "r²SCAN relaxation (6 atoms, 448 k-points, 5 steps): 10 s on 4 vCPUs (AMD EPYC).", "r²SCAN single point with band energies (6 atoms, 448 k-points, bands at 176 k-points): 12 s on 4 vCPUs (Intel Xeon).", "Together these used 20 vCPU-minutes."]}}